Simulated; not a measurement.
{"formula": "CaNiGe2O6", "space_group": "C2/c", "property": "electric field gradients and quadrupole couplings", "method": {"name": "r²SCAN+U (U = 2.4 eV on Ni)", "program": "our DFT code", "known_error": "In our tests on 74 crystals, none a known magnet or with a U, 83 quadrupole couplings lay typically 10% from the measured ones, but small ones can be far off, and in four salts with nearly degenerate d orbitals Fe's Mössbauer splittings were mostly 1.6 to 3 times too large."}, "notes": ["The gradients are for atoms at rest. Vzz is the tensor's principal value of largest size. A coupling is the size of eQVzz/h, for the isotope's tabulated quadrupole moment Q (Stone, IAEA, INDC(NDS)-0833, 2021). A site's number counts its element's sites in the structure's order.", "The gradient at Ni is less sure than the known error says. In our repeats of gradients over 0.3 × 10²¹ V/m² that passed our other checks, our DFT code's and VASP's sizes differed by over a quarter at 17 of 48 sites of Ni and 12 of 44 of Ir, against 4% of all others.", "The gradients are those of the magnetic state, whose order, uneven filling of the orbitals or slight distortion can give a site a gradient or an asymmetry that the structure's symmetry forbids. Where it makes a site's atoms differ, the largest is given. An NQR line leaves out the hyperfine field of that order, which would split it.", "The remaining notes are on the crystal's structure and ground state.", "In our tests on oxides of divalent Mn or Ni, the gap in r²SCAN with a U was mostly too narrow, by up to 1.8 eV.", "r²SCAN+U can choose the wrong magnetic order, or give one to a crystal that really has none."], "structure": {"cell": {"a": 10.123, "b": 8.917, "c": 5.414, "beta": 105.36}, "sites": [["Ca", "4e", 0, 0.1973, 0.25], ["Ni", "4e", 0, 0.5877, 0.25], ["Ge", "8f", 0.2152, 0.0987, 0.7763], ["O", "8f", 0.108, 0.4098, 0.1328], ["O", "8f", 0.1371, 0.2645, 0.6587], ["O", "8f", 0.1402, 0.0299, 0.0183]], "relaxed_in": "r²SCAN+U (U = 2.4 eV on Ni)", "starting_structure": "a calculated one from the Materials Project"}, "values": {"sites": {"Ca": {"Vzz_1e21_V_per_m2": 3.02, "asymmetry": 0.66, "isotope": "43Ca", "quadrupole_coupling_size_MHz": 2.98, "highest_NQR_line_MHz": 0.608}, "Ni": {"Vzz_1e21_V_per_m2": -0.71, "asymmetry": 0.29, "isotope": "61Ni", "quadrupole_coupling_size_MHz": 2.78, "highest_NQR_line_MHz": 1.41}, "Ge": {"Vzz_1e21_V_per_m2": -11.1, "asymmetry": 0.62, "isotope": "73Ge", "quadrupole_coupling_size_MHz": 52.6, "highest_NQR_line_MHz": 8.49}, "O1": {"Vzz_1e21_V_per_m2": 9.75, "asymmetry": 0.35, "Vzz_axis": "towards a neighbouring Ge", "isotope": "17O", "quadrupole_coupling_size_MHz": 6.03, "highest_NQR_line_MHz": 1.77}, "O2": {"Vzz_1e21_V_per_m2": 10.5, "asymmetry": 0.22, "Vzz_axis": "towards a neighbouring Ge", "isotope": "17O", "quadrupole_coupling_size_MHz": 6.5, "highest_NQR_line_MHz": 1.93}, "O3": {"Vzz_1e21_V_per_m2": 9.77, "asymmetry": 0.6, "Vzz_axis": "at 25° to its shortest bond (to Ge)", "isotope": "17O", "quadrupole_coupling_size_MHz": 6.05, "highest_NQR_line_MHz": 1.71}}}, "ground_state": {"method": "r²SCAN+U", "program": "our DFT code", "energy_above_hull_meV_per_atom": 6, "magnetic_order": "antiferromagnetic"}, "notes_on_the_results": {"notes": ["By Löwdin's projections, O1's p orbital along the axis of Vzz holds 1.55 electrons, and the two across it 1.79 each on average; O2's p orbital along the axis of Vzz holds 1.54 electrons, and the two across it 1.79 each on average; O3's p orbital along the axis of Vzz holds 1.52 electrons, and the two across it 1.78 each on average. These counts move charge from anions to cations, so they compare only between sites with like neighbours, and to about 0.03 electron. In our tests such counts followed large changes of a gradient, but not always those of about 10%."]}, "run_times": {"this_property": ["Our DFT code, r²SCAN+U single point with electric field gradients (40 atoms, 90 k-points, spin-polarised): 95 s on 16 vCPUs (AMD EPYC).", "Our DFT code, r²SCAN+U single point (40 atoms, 90 k-points, spin-polarised): 2.2 min on 16 vCPUs (AMD EPYC).", "Together these used 61 vCPU-minutes."]}}